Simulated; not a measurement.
{"formula": "VPt6Ga", "space_group": "P4/mmm", "property": "altermagnetism and spin splitting", "method": {"name": "r²SCAN", "program": "dft", "known_error": "Its classing of a given order agreed with a second analysis for all 137 antiferromagnets in our tests, so it is as sure as the calculated order and structure."}, "notes": ["In the calculated order, spins are parallel out to 5.52 Å, and opposed in 1/3 of the V–V pairs at 7.80 Å and in half at 8.73 Å. The real crystal's pattern can be another.", "The values leave out spin–orbit coupling.", "The remaining notes are on the crystal's structure and ground state.", "r²SCAN can give a metal moments that are too large, or that the real one lacks, and can choose the wrong order."], "caution": "The crystal's structure or ground state is in some doubt; see the notes after the results.", "structure": {"cell": {"a": 3.9, "c": 7.811}, "sites": [["V", "1a", 0, 0, 0], ["Pt", "1c", 0.5, 0.5, 0], ["Pt", "1d", 0.5, 0.5, 0.5], ["Pt", "4i", 0, 0.5, 0.2453], ["Ga", "1b", 0, 0, 0.5]], "relaxed_in": "r²SCAN", "starting_structure": "a calculated one, made by putting other elements into a structure from the Materials Project or the Crystallography Open Database and relaxing it with the learned potential PET-OMat"}, "values": {"is_altermagnet": false, "largest_spin_moment_within_a_sphere_μB": 1.37}, "ground_state": {"method": "r²SCAN", "program": "dft", "energy_above_hull_meV_per_atom": 0, "magnetic_order": "antiferromagnetic", "kind_of_order_is_decided_in_this_method": false}, "notes_on_the_results": {"notes": ["It isn't an altermagnet, since a translation takes one spin's atoms to the other's, which makes the two spins' bands the same at every k-point. None of the orders that were searched is one.", "The remaining notes are on the crystal's structure and ground state.", "The magnetic order is undecided, since the lowest states are too close to rank with confidence."]}}